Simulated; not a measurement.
{"formula": "Zr5Zn3In", "space_group": "P6_3/mcm", "property": "Bader charges", "method": {"name": "r²SCAN, with Bader's analysis of the density", "program": "our DFT code", "known_error": "In our tests on over 100 crystals, our DFT code's and VASP's mean charges of an element differed by 0.01 e in the median, and by about 0.3 e at most, in perchlorates, where our DFT code's match a calculation with all the electrons."}, "notes": ["Sites are numbered by element in the order of the structure's list, and are given only where an element's atoms differ by 0.05 e or more.", "A Bader charge is not an oxidation state: in a salt it's usually smaller, and in an alloy it also counts how the atoms share the space.", "Our own script averages the atoms' charges, and gives any maximum of the density on a bond between two like atoms of a non-metal or metalloid to those atoms.", "Electrons between the atoms, as in an electride, count as an atom's unless the density has a maximum there."], "caution": "The crystal's structure or ground state is in some doubt; see the notes after the results.", "values": {"mean_charges_e": {"Zr": 0.88, "Zn": -1.25, "In": -0.65}, "charges_of_unlike_sites_e": {"Zr1": 0.66, "Zr2": 1.03}, "mean_basin_volumes_Å3": {"Zr": 18.1, "Zn": 21.5, "In": 24.3}}, "structure": {"cell": {"a": 8.401, "c": 5.859}, "sites": [["Zr", "4d", "1/3", "2/3", 0], ["Zr", "6g", 0.3229, 0, 0.25], ["Zn", "6g", 0.6477, 0, 0.25], ["In", "2b", 0, 0, 0]], "relaxed_in": "r²SCAN", "starting_structure": "a calculated one from the Alexandria database"}, "ground_state": {"method": "r²SCAN", "program": "our DFT code", "energy_above_hull_meV_per_atom": 82, "magnetic_order": "antiferromagnetic"}, "notes_on_the_results": {"notes": ["The remaining notes are on the crystal's structure and ground state.", "DFT often gives a metal weak moments that the real one lacks, so this one's may not be real."]}, "run_times": {"this_property": ["Our DFT code, r²SCAN single point with Bader charges (18 atoms, 324 k-points, spin-polarised): 1.9 min on 16 vCPUs (Intel Xeon)."]}}